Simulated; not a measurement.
{"what": "the O 1s XPS line, atom by atom", "series": ["the O 1s line in this stack, by the atom's bonds and depth, with typical atoms of the commonest and the most unlike bondings", "the core lines of Al₂O₃ on GaN(0001) and of stacks of the same bonding, by the channel's share of Al", "the O 1s line of O in each bonding at an interface, from that of the amorphous Al₂O₃ there, by the stack"], "stack": "Al₂O₃ on GaN(0001)", "model": "The clean cell has 285 atoms and is 11.5 × 11.5 Å in the plane. It repeats 13 Å of GaN and 11 Å of amorphous Al₂O₃, with no vacuum. The cell is a periodic stack of 13 Å of GaN(0001), at its own r²SCAN lattice in the plane, and 11 Å of amorphous Al₂O₃, of about 3.2 g/cm³. The channel's two faces have 14 Ga–O, 12 N–Al, 3 N–H and 1 Ga–H bonds. The film has just enough oxygen to close every shell. The learned potentials NEP89 and PET-MAD melted the film and cooled it over about 110 ps, with restraints that kept the faces' chosen bonds, the layers and a small dipole, and hindered its crystallising. It was chosen from several such quenches for a clean gap and a weak field in the channel, in r²SCAN. r²SCAN made and undid 24 defects in it, to let it settle, and relaxed its atoms and its period. A real interface has many local structures, and this is only one model. The disorder of so small a cell leaves a built-in field of about 0.9 V/nm in the film, in HSE06, which shifts its levels with depth. The Al₂O₃ has partly ordered, following the crystal, with its O in five planes, so it is no true glass, though its band edges are taken as the glass's.", "method": "XPS binding energies by ΔSCF in VASP 6.6.1, with plane waves to 420 eV and PAW potentials, in the screened hybrid HSE06, the meta-GGA r²SCAN and the GGA PBEsol, each self-consistent. A binding energy is the total energy with one core electron taken from one atom, less the ground state's, with the atoms held. The valence electrons relax about the hole. The hole is spherical and has no spin, and the other core electrons are frozen, so there are no multiplets, spin–orbit splittings, satellites or widths. The structures were relaxed beforehand in our DFT code's HSE06. The runs have the one k-point (¼, ¼, ¼). The electron leaves the cell, and the hole's periodic images are removed by this study's own solution of Komsa and Pasquarello's model, with the layers' calculated optical permittivities. That leaves a lone hole at its nearest interface, with the thick layer on each side going on for ever, and with any layer of under 8.5 Å between them as it is. No layer has free carriers. The PAW files are Al_GW, Ga_d, H, N and O. VASP's warning from BRMIX comes once, as a charged cell's run starts from neutral atoms' densities, and is harmless there. Where mixing didn't settle, a run went on by direct minimisation, and any error from FEXCP is that first try's.", "known_errors": "Against measurements, this study's HSE06 values (r²SCAN's at metals) were off on average by 0.32 eV (28.4%) in 55 shifts of atoms at interfaces or defects (with the right sign in 50 of the 51 of 0.3 eV or more), 0.33 eV (12.1%) in 16 shifts between layers (with the right sign in 16 of the 16 of 0.3 eV or more) and 0.42 eV (42% of a typical shift of 1 eV) in 38 lines counted from another element's or from a metal's Fermi level. Our marks are 25% with nine right signs in ten for each of the first two groups, and 0.5 eV for the third. By those, the first misses. Without GeO₂'s values, whose miss led us to change Ge's PAW file, the first group was 0.29 eV (26.6%) off, and the first misses. 49 more measured values have no calculated one. A measured peak's assignment to a bonding is itself often inferred, and some were measured on another shell, as Ga's and Ge's 3d. Of the shifts in the first two groups, O's 12 were 0.50 eV (32.1%) off. As a test of the frozen core, HSE06's shifts between gas molecules were set against all-electron ΔSCF in PySCF: O 1s was, on average over 15 shifts, 0.02 eV (1%) off. In r²SCAN, a cell of twice the area moved six shifts in three clean stacks by up to 0.04 eV (4% of a shift of 1 eV), and a 4 × 4 mesh of k-points by up to 0.01. A shift between two layers includes this model's interface dipole. Its error can only be judged from the band offsets, which have the functional's own error too. In our DFT code's HSE06 its barrier for holes from GaN into amorphous Al₂O₃, at its (0001) face, is 0.65 eV (60%) under the median of 5 laboratories' measurements, which span 1.4 eV. In our DFT code's HSE06 its barrier for holes from GaN into amorphous Al₂O₃, at its (000-1) face, is 0.56 eV (28%) under one laboratory's measurement.", "conventions": "A shift is positive where the binding energy is higher, and counts from a layer's mean line in the clean stack: O 1s from that of the amorphous Al₂O₃. A mean line is that of the layer's regular inner atoms, with their mean initial state and the mean screening of up to three of them. A shift's initial-state part is that of the core's Kohn–Sham level in the ground state, and its final-state part is the rest, which comes from how the hole is screened. Each binding energy is calculated as a difference from the same line in a gas, and put on an absolute scale by the measured O 1s at 539.9 eV in H₂O (as given in Huang, J. Chem. Theory Comput., 20, 7990, 2024). A shift uses no measured value. The valence edge of GaN is its bulk's, at the layer's middle in the clean stack, in each functional's own bands, and a crystal's includes spin–orbit coupling. Its distance from this cell's last filled level is our DFT code's, with r²SCAN's for PBEsol. A measurement from the Fermi level is higher by that level's height over the edge. An IAO charge is an atom's charge in our DFT code's intrinsic atomic orbitals, in HSE06, without the hole. Atoms keep their numbers in the clean stack. A depth counts from the plane that divides two layers, which an interface's own atoms can lie on either side of. Interface 1 is the Ga face, (0001), of GaN under Al₂O₃. Interface 2 is the N face, (000-1), of GaN under Al₂O₃.", "mean_lines": [{"line": "O 1s", "layer": "amorphous Al₂O₃", "inner_atoms": 40, "of_which_a_hole_counts_in_the_mean": 3, "shift_eV": "the zero", "O 1s binding energy from the valence edge of GaN, eV": {"HSE06": 529.45, "r²SCAN": 530.07, "PBEsol": 530.33}, "standard_deviation_of_their_initial_state_shifts_in_PBEsol_eV": 0.4, "slope_of_the_layer's_initial_state_shifts_along_z_in_PBEsol_eV_per_nm": 0.7, "part of the line that is screening by the other layers, in the continuum model, eV": -0.1}], "atoms_with_a_hole": [{"atom": "O155", "place": "0.9 Å into the amorphous Al₂O₃ from interface 1", "bonds_angstrom": {"Al279": 1.778, "Ga140": 1.853}, "bond_angles_degrees": [121], "iao_charge": -0.85, "O 1s shift, eV": {"HSE06": -1.48, "r²SCAN": -1.48, "PBEsol": -1.41}, "parts_of_PBEsol's_shift_eV": {"initial_state": -0.53, "final_state": -0.88}}, {"atom": "O158", "place": "1.0 Å into the amorphous Al₂O₃ from interface 1", "bonds_angstrom": {"Al228": 1.817, "Al230": 1.898, "Ga143": 1.901}, "bond_angles_degrees": [111, 118, 130], "iao_charge": -0.82, "O 1s shift, eV": {"HSE06": -0.49, "r²SCAN": -0.52, "PBEsol": -0.51}, "parts_of_PBEsol's_shift_eV": {"initial_state": 0.12, "final_state": -0.63}}, {"atom": "O217", "place": "4.8 Å into the amorphous Al₂O₃ from interface 1", "bonds_angstrom": {"Al209": 1.715, "Al174": 1.719}, "bond_angles_degrees": [119], "iao_charge": -0.94, "O 1s shift, eV": {"HSE06": -0.86, "r²SCAN": -0.86, "PBEsol": -0.84}, "parts_of_PBEsol's_shift_eV": {"initial_state": -0.58, "final_state": -0.26}}, {"atom": "O233", "place": "4.9 Å into the amorphous Al₂O₃ from interface 1", "bonds_angstrom": {"Al262": 1.788, "Al209": 1.791, "Al203": 1.92, "Al189": 2.087}, "iao_charge": -0.88, "O 1s shift, eV": {"HSE06": 0.25, "r²SCAN": 0.24, "PBEsol": 0.24}, "parts_of_PBEsol's_shift_eV": {"initial_state": 0.26, "final_state": -0.02}}, {"atom": "O201", "place": "5.2 Å into the amorphous Al₂O₃ from interface 1", "bonds_angstrom": {"Al173": 1.765, "Al283": 1.769, "Al231": 1.848}, "bond_angles_degrees": [114, 120, 120], "iao_charge": -0.89, "O 1s shift, eV": {"HSE06": -0.07, "r²SCAN": -0.08, "PBEsol": -0.07}, "parts_of_PBEsol's_shift_eV": {"initial_state": -0.08, "final_state": 0.01}}, {"atom": "O277", "place": "3.3 Å into the amorphous Al₂O₃ from interface 2", "bonds_angstrom": {"Al192": 1.771, "Al182": 1.8, "Al244": 1.844}, "bond_angles_degrees": [90, 103, 158], "iao_charge": -0.91, "O 1s shift, eV": {"HSE06": -0.37, "r²SCAN": -0.38, "PBEsol": -0.35}, "parts_of_PBEsol's_shift_eV": {"initial_state": -0.36, "final_state": 0.01}}, {"atom": "O219", "place": "1.5 Å into the amorphous Al₂O₃ from interface 2", "bonds_angstrom": {"Al179": 1.705, "Al202": 1.73}, "bond_angles_degrees": [140], "iao_charge": -0.95, "O 1s shift, eV": {"HSE06": -1.5, "r²SCAN": -1.48, "PBEsol": -1.45}, "parts_of_PBEsol's_shift_eV": {"initial_state": -1.04, "final_state": -0.41}}, {"atom": "O187", "place": "1.1 Å into the amorphous Al₂O₃ from interface 2", "bonds_angstrom": {"Al208": 1.768, "Al183": 1.809, "Al251": 1.84}, "bond_angles_degrees": [117, 117, 123], "iao_charge": -0.88, "O 1s shift, eV": {"HSE06": 0.21, "r²SCAN": 0.21, "PBEsol": 0.17}, "parts_of_PBEsol's_shift_eV": {"initial_state": 0.42, "final_state": -0.25}}], "agreement_of_the_functionals_on_those_shifts": {"margin": 0.1, "all methods": {"on_each_atom's_sign": {"agree": 7, "disagree": 0, "too_close_to_tell": 1}, "on_each_pair's_order": {"agree": 26, "disagree": 0, "too_close_to_tell": 2}}, "r²SCAN against HSE06": {"on_each_atom's_sign": {"agree": 7, "disagree": 0, "too_close_to_tell": 1}, "on_each_pair's_order": {"agree": 26, "disagree": 0, "too_close_to_tell": 2}, "mean_difference": -0.005, "mean_absolute_difference_as_percent_of_the_mean_size": 1.5, "mean_absolute_difference_in_changes_between_atoms_as_percent_of_their_mean_size": 1.9}, "PBEsol against HSE06": {"on_each_atom's_sign": {"agree": 7, "disagree": 0, "too_close_to_tell": 1}, "on_each_pair's_order": {"agree": 26, "disagree": 0, "too_close_to_tell": 2}, "mean_difference": 0.0113, "mean_absolute_difference_as_percent_of_the_mean_size": 4.4, "mean_absolute_difference_in_changes_between_atoms_as_percent_of_their_mean_size": 5.3}}, "PBEsol's initial-state shifts of all the O atoms, with no hole": [{"layer": "amorphous Al₂O₃", "bonded_to": "two Al", "atoms": 2, "mean_eV": -0.81, "range_eV": [-1.04, -0.58]}, {"layer": "amorphous Al₂O₃", "bonded_to": "three Al", "atoms": 55, "mean_eV": 0.11, "range_eV": [-0.82, 0.88]}, {"layer": "amorphous Al₂O₃", "bonded_to": "four Al", "atoms": 8, "mean_eV": 0.32, "range_eV": [0.03, 0.63]}, {"layer": "amorphous Al₂O₃", "bonded_to": "two Al and one Ga", "atoms": 13, "mean_eV": 0.03, "range_eV": [-0.42, 0.68]}, {"layer": "amorphous Al₂O₃", "bonded_to": "one Al and one Ga", "atoms": 1, "mean_eV": -0.53}], "median minutes for one hole on 32 CPUs, with each functional starting from the last one's orbitals": {"PBEsol": 5.9, "r²SCAN": 5.4, "HSE06": 45.4}, "run_times": ["single points of the ground state in VASP, in PBEsol, then r²SCAN, then HSE06 (285 atoms): 4,113 s on 32 vCPUs (AMD EPYC).", "single points with a core hole in VASP, in PBEsol, then r²SCAN, then HSE06, 8 runs (285 atoms): 2,789 to 4,026 s each on 32 vCPUs (AMD EPYC)."]}